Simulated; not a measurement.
{"formula": "Li2Fe3PtO8", "space_group": "R-3m", "property": "orbital make-up of the electronic states", "method": {"name": "r²SCAN+U (U = 2.5 eV on Fe), with Löwdin's projections of the states", "program": "our DFT code", "known_error": "In our tests on eleven compounds of Cr to Ni, VASP's U, which acts on other orbitals than our DFT code's, gave the d states 1 to 9 points more of the valence edge, in one made the lowest empty state another band's, and moved the d states' centre up by up to 0.4 eV and the anion's p down by up to 0.6 in the five where those were compared, while another choice of orbitals often changes a share by 10 to 60% of itself."}, "notes": ["Our DFT code projects the states on free atoms' orbitals, made orthogonal by Löwdin's method, and our own script averages over energy, so counts and shares are approximate.", "A shell's centre is the mean energy of the middle 80% of its filled states, over all its element's atoms, and its marks are the means around their 10% and 90% points. Its count includes its share of the bonds, so a formally empty shell has one too.", "What a shell has below the lowest energy that is counted, as in the 2s bands of N, O and F, is left out, so its count can be short.", "Energies are from the Fermi level, and states are counted down to −12 eV. A shell may have gaps between its marks, so its centre is a mean and needn't be a level. Weight in a distant band can pull a mark far out, and the centre too.", "The U lowers the filled states of the shell that it acts on and raises the empty ones, so these figures depend on its size.", "Densities of states are of both spins, and are converged to about 5%, except beside narrow peaks and in dips. Those at the Fermi level are averaged over about 0.1 eV, so beside a steep edge they take in its tail.", "The rest of the states lies in shells that aren't named, such as most elements' outer s, or in no orbital, as between the atoms. Most metals' empty p shells aren't projected on, so their neighbours' counts and shares take in part of that weight.", "These states are calculated without spin–orbit coupling, which would split Pt 5d.", "The remaining notes are on the crystal's structure and ground state.", "r²SCAN+U can choose the wrong magnetic order, or give one to a crystal that really has none."], "caution": "The crystal's structure or ground state is in some doubt; see the notes after the results.", "values": {"filled_shells": {"Fe 3d": {"electrons_per_atom": 5.6, "centre_eV": -6.14, "lower_mark_eV": -7.6, "upper_mark_eV": -2.4}, "Pt 5d": {"electrons_per_atom": 7.5, "centre_eV": -3.94, "lower_mark_eV": -6.5, "upper_mark_eV": -0.6}, "O 2p": {"electrons_per_atom": 5.1, "centre_eV": -3.32, "lower_mark_eV": -6.3, "upper_mark_eV": -0.9}}, "states_at_the_fermi_level_per_eV_per_atom": 0.2, "mean_states_per_eV_per_atom_in_ranges_from_the_fermi_level": {"−1.5 to 0 eV": 0.48, "−0.3 to 0 eV": 0.25, "0 to 0.3 eV": 0.17, "0 to 1.5 eV": 0.048}, "shares_at_the_fermi_level_percent": {"O 2p": 71, "Fe 3d": 15, "Pt 5d": 12, "the rest": 2}, "states_at_the_fermi_level_per_eV_per_atom_of_its_element": {"Fe 3d": 0.14, "Pt 5d": 0.33, "O 2p": 0.25}}, "structure": {"cell": {"a": 5.921, "c": 14.806}, "sites": [["Li", "6c", 0, 0, 0.3691], ["Fe", "9d", 0.5, 0, 0.5], ["Pt", "3a", 0, 0, 0], ["O", "6c", 0, 0, 0.2345], ["O", "18h", 0.1521, 0.8479, 0.0858]], "relaxed_in": "r²SCAN+U (U = 2.5 eV on Fe)", "starting_structure": "a calculated one, made by putting other elements into a structure from the Materials Project or the Crystallography Open Database and relaxing it with the learned potential PET-OMat"}, "ground_state": {"method": "r²SCAN+U", "program": "our DFT code", "energy_above_hull_meV_per_atom": 32, "magnetic_order": "ferromagnetic", "kind_of_order_is_decided_in_this_method": false}, "notes_on_the_results": {"notes": ["Within 1.5 eV of the Fermi level the density of states, per eV and atom and averaged over about 0.1 eV, is highest (0.80) at −0.75 eV. It stays above half of that from −1.28 to −0.33 eV. Unaveraged, it is under 0.002, as in a gap or a very light band, from about +0.52 to +1.57 eV.", "The remaining notes are on the crystal's structure and ground state.", "The magnetic order is undecided, since the lowest states are too close to rank with confidence.", "The electrons with a U may settle in several states, and this is the lowest that a search found in this cell.", "The ground state's Fermi level lies about 0.5 eV below a gap of about 1.1 eV, with 1 hole between them for every 14 atoms.", "The crystal comes out as a metal with its U, which suits insulators: a U favours moments, and an order of charges or orbitals that would open a gap can be missed."]}, "run_times": {"this_property": ["Our DFT code, r²SCAN+U single point with density of states (14 atoms, 8×8×8 k-mesh, 14×14×14 k-mesh for the density of states, spin-polarised): 83 s on 16 vCPUs (Intel Xeon)."]}}